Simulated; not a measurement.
{"formula": "MnSeS", "space_group": "R3m", "property": "a calculation that gave no result", "of": {"calculation": "magnetocrystalline anisotropy", "settings": {"functional": "r2SCAN", "self-consistent": false}}, "method": {"name": "magnetocrystalline anisotropy, for the crystal as relaxed in r²SCAN+rVV10", "program": "dft"}, "notes": ["The remaining notes are on the crystal's structure and ground state.", "A non-collinear magnetic order, of which none was calculated, may be lower.", "r²SCAN+rVV10 can choose the wrong magnetic order, or give one to a crystal that really has none."], "caution": "The crystal's structure or ground state is in some doubt; see the notes after the results.", "structure": {"cell": {"a": 3.421, "c": 17.693}, "sites": [["Mn", "3a", 0, 0, 0], ["Se", "3a", 0, 0, 0.2501], ["S", "3a", 0, 0, 0.7381]], "relaxed_in": "r²SCAN+rVV10", "starting_structure": "a calculated one from the Alexandria database"}, "ground_state": {"method": "r²SCAN+rVV10", "program": "dft", "energy_above_hull_meV_per_atom": 8, "magnetic_order": "antiferromagnetic"}, "notes_on_the_results": {"notes": ["The anisotropy is not settled, since the spins' response to spin–orbit coupling comes out unstable. An unstable response may be the method's fault, or the calculated collinear order may be no minimum.", "The remaining notes are on the crystal's structure and ground state.", "The crystal's relaxation began in space group Cm with 3 atoms in the primitive cell, and ended within 0.03 Å of the higher symmetry of space group R3m.", "In its magnetic order, a distortion strains the crystal by up to 0.4% and shifts atoms by up to 0.02 Å, which is averaged out in the structure that is given.", "Calculated moments can open a gap as narrow as this crystal's in one that is really a metal, as r²SCAN's do in TaSe₂, though a real gap may also be wider."]}, "run_times": {"this_calculation": ["r²SCAN single point with force-theorem magnetic anisotropy, stopped by an error, 3 runs (12 atoms, 80 k-points, spin-polarised): 75 s to 1.7 min each on 16 vCPUs (AMD EPYC), summing to 4.4 min."]}}